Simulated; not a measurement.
{"formula": "Na3Li(SO4)2·6H2O", "space_group": "R3c", "property": "relaxed structure and ground state", "method": {"name": "B3LYP", "program": "dft", "in_general": "The crystal is relaxed with density functional theory in a plane-wave PAW code, using B3LYP, a hybrid functional that was fitted to molecules, with a fifth of exact exchange, with spin. DFT starts from a learned potential's guess (PET-MAD or PET-OMat) where that lies near the starting structure, and from the starting structure too where the guess goes far. A few collinear magnetic orders are tried wherever a moment survives, and the relaxation keeps the starting symmetry unless such an order lowers it. All this is at 0 K, for perfectly ordered crystals, without zero-point energy, spin–orbit coupling, a Hubbard U or long-range dispersion forces. Here r²SCAN relaxes each crystal first and searches its magnetic orders. B3LYP then relaxes it again on a coarser k-mesh, and its energy is corrected to the usual mesh by the change that r²SCAN shows between the two. In HSE06, where we tested it, that leaves an error of about 2 meV per atom in an insulator, and up to 20 in a metal. Where both functionals give a crystal no moments and a gap of over 0.15 eV, and r²SCAN shows that the coarser mesh displaces its structure, that is corrected in the same way."}, "structure": {"cell": {"a": 8.515, "c": 30.492}, "sites": [["Na", "18b", 0.028, 0.2666, 0], ["Li", "6a", 0, 0, 0.2585], ["H", "18b", -0.0027, 0.3245, 0.8742], ["H", "18b", 0.0429, 0.4386, 0.4578], ["H", "18b", 0.1054, 0.3413, 0.4248], ["H", "18b", 0.15, 0.4588, 0.2385], ["S", "6a", 0, 0, 0.1483], ["S", "6a", 0, 0, 0.3995], ["O", "6a", 0, 0, 0.1961], ["O", "6a", 0, 0, 0.448], ["O", "18b", 0.0636, 0.1869, 0.3829], ["O", "18b", 0.1207, 0.4305, 0.2075], ["O", "18b", 0.1484, 0.4314, 0.4485], ["O", "18b", 0.19, 0.4875, 0.2979]], "relaxed_in": "B3LYP", "starting_structure": "a calculated one from the Open Quantum Materials Database", "before_relaxation": {"space_group": "R3c", "cell": {"a": 8.251, "c": 29.656}, "sites": [["Na", "18b", 0.03, 0.2608, 0], ["Li", "6a", 0, 0, 0.2619], ["H", "18b", 0.0055, 0.3261, 0.8746], ["H", "18b", 0.0327, 0.4371, 0.4593], ["H", "18b", 0.0995, 0.3383, 0.4242], ["H", "18b", 0.1503, 0.4543, 0.2407], ["S", "6a", 0, 0, 0.1489], ["S", "6a", 0, 0, 0.3978], ["O", "6a", 0, 0, 0.198], ["O", "6a", 0, 0, 0.4479], ["O", "18b", 0.0655, 0.1936, 0.3806], ["O", "18b", 0.121, 0.4247, 0.2082], ["O", "18b", 0.1422, 0.4257, 0.4503], ["O", "18b", 0.1828, 0.4827, 0.2978]]}}, "values": {"volume_Å3_per_atom": 9.97, "density_g_per_cm3": 1.96, "formation_energy_eV_per_atom": -1.416, "band_gap_eV": 7.11, "least_direct_gap_eV": 7.11, "magnetic_order": "none"}, "notes_on_the_results": {"notes": ["Relaxed Na₃Li(SO₄)₂·6H₂O: space group R3c, 64 atoms in the primitive cell, 9.97 Å³ per atom, 1.96 g/cm³", "Neighbours: Na has 6 O at 2.39 to 2.68 Å [NaO₆ octahedron, uneven bonds, angles 78 to 105°]. Li has 4 O (1 at 1.90 and 3 at 1.96 Å) [LiO₄ tetrahedron]. H1, H2 and H4 have 1 O at 0.97 to 0.98 Å, and face 1 O at 1.84 to 1.96 Å (O–H···O 161 to 174°). H3 has 1 O at 0.98 Å, and faces 1 O at 1.74 Å (O–H···O 171°). S1 and S2 have 4 O at 1.46 to 1.49 Å. O1 has 1 S at 1.46 Å and 1 Li at 1.90 Å. O2 has 1 S at 1.48 Å and 3 Na at 2.68 Å. O3 and O6 have 1 S at 1.49 Å and 1 Na at 2.39 to 2.55 Å. O4 has 2 H at 0.97 and 0.98 Å (104° apart) and 2 Na at 2.39 and 2.41 Å (Na–O–Na 103°). O5 has 2 H at 0.97 and 0.98 Å (106° apart), 1 Li at 1.96 Å and 1 Na at 2.47 Å. The shortest Na–Na distance is 3.74 Å and Na–Li 3.84 Å.", "Formation energy: −1.416 eV per atom, from bcc Na (space group Im-3m), bcc Li (space group Im-3m), H₂ molecules, orthorhombic S₈ (space group Fddd) and O₂ molecules.", "Magnetism: no moments.", "r²SCAN had relaxed the crystal to 9.49 Å³ per atom.", "Band gap (B3LYP): 7.11 eV, direct, at Γ. On this structure r²SCAN's gap is 5.67 eV, and direct."]}, "run_times": {"this_calculation": ["The learned potential PET-MAD, first guess at the structure, which DFT may not use (64 atoms): 16 s on 4 vCPUs (Intel Xeon).", "r²SCAN single point, 3 runs (64 atoms): from 17 s (25 k-points, spin-polarised) to 33 s (108 k-points) on 16 vCPUs, summing to 67 s.", "r²SCAN single point (64 atoms, 2×2×2 k-mesh): 10 s on 4 vCPUs (AMD EPYC).", "r²SCAN relaxation (64 atoms, 25 k-points, 5 steps): 43 s on 16 vCPUs (AMD EPYC).", "B3LYP relaxation (64 atoms, 2×2×2 k-mesh, 7 steps): 56 s on 16 vCPUs (AMD EPYC).", "r²SCAN single point with band energies, 2 runs (64 atoms, 16 k-points): 10 s (bands at 4 k-points) and 27 s (bands at 26 k-points) on 16 vCPUs.", "B3LYP single point (64 atoms, 16 k-points): 28 s on 16 vCPUs (AMD EPYC).", "Together these used 63 vCPU-minutes."]}}